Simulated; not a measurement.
{"formula": "MgIn2Te2Se2", "space_group": "C2", "property": "Raman spectrum", "method": {"name": "harmonic modes at Γ, from force constants by displacements in r²SCAN+rVV10, and Born charges and Raman tensors by perturbation theory in r²SCAN, with Placzek's formula for a powder's areas at 532 nm and 300 K, off resonance", "program": "The DFT code, with our own scripts for the modes, their symmetries and their areas", "known_error": "In our tests on 40 insulators, half of 110 measured Raman lines were met within 1.4%, and nine in ten within 7%; the line of largest area was the one that is measured strongest in 8 of 10 crystals (whose spectra we took from memory), and no efficiency was set against a measured one."}, "notes": ["Strongest means of largest area. Widths aren't calculated, and a narrow line may stand taller.", "Only a few kinds of bond are examined in naming a mode's motion, so it may also stretch others.", "Stability away from Γ wasn't calculated.", "The values leave out spin–orbit coupling.", "The remaining notes are on the crystal's structure and ground state.", "The gap in r²SCAN+rVV10 is typically 20 to 30% too narrow, by our tests.", "With spin–orbit coupling a gap in r²SCAN+rVV10 is usually too narrow, so it needn't be nearer the real one than the gap without."], "caution": "Some of these results are doubtful; see the notes after them.", "structure": {"cell": {"a": 8.548, "b": 11.88, "c": 6.066, "beta": 133.76}, "sites": [["Mg", "2a", 0, 0, 0], ["In", "2a", 0, 0.5098, 0], ["In", "2b", 0, 0.2686, 0.5], ["Te", "4c", 0.225, 0.6492, 0.5089], ["Se", "4c", 0.2443, 0.8795, 0.9829]], "relaxed_in": "r²SCAN+rVV10", "starting_structure": "a calculated one, made by putting other elements into a structure from the Materials Project or the Crystallography Open Database and relaxing it with the learned potential PET-OMat"}, "values": {"lines_allowed_by_symmetry": 18, "strongest_line_cm-1": 111, "strongest_line_percent_of_area": 37, "strongest_line_efficiency_1e-9_per_cm_per_sr": 6100, "total_efficiency_1e-9_per_cm_per_sr": 17000, "lines": [{"frequency_cm-1": 54, "symmetry": "B", "area_percent_of_strongest": 8, "kinetic_energy_and_motion": "Te 43%, In 31%, Se 20%"}, {"frequency_cm-1": 60, "symmetry": "B", "area_percent_of_strongest": 5, "kinetic_energy_and_motion": "In 45%, Se 30%, Te 22%"}, {"frequency_cm-1": 69, "symmetry": "B", "area_percent_of_strongest": 7, "kinetic_energy_and_motion": "Te 63%, In 30%"}, {"frequency_cm-1": 71, "symmetry": "A", "area_percent_of_strongest": 17, "kinetic_energy_and_motion": "Te 50%, In 28%"}, {"frequency_cm-1": 82, "symmetry": "B", "area_percent_of_strongest": 17, "kinetic_energy_and_motion": "Se 70%, In 21%"}, {"frequency_cm-1": 83, "symmetry": "A", "area_percent_of_strongest": 50, "kinetic_energy_and_motion": "In 45%, Te 43%"}, {"frequency_cm-1": 111, "symmetry": "A", "area_percent_of_strongest": 100, "kinetic_energy_and_motion": "Se 68%, Te 28%"}, {"frequency_cm-1": 144, "symmetry": "A", "area_percent_of_strongest": 36, "kinetic_energy_and_motion": "Te 51%, Se 38%"}, {"frequency_cm-1": 152, "symmetry": "A", "area_percent_of_strongest": 26, "kinetic_energy_and_motion": "Te 73%"}, {"frequency_cm-1": 169, "symmetry": "B", "area_percent_of_strongest": "<1", "kinetic_energy_and_motion": "In 55%, Te 44%"}, {"frequency_cm-1": 179, "symmetry": "A", "area_percent_of_strongest": 1, "kinetic_energy_and_motion": "Se 64%, In 29%; stretches In–Se"}, {"frequency_cm-1": 181, "symmetry": "B", "area_percent_of_strongest": "<1", "kinetic_energy_and_motion": "In 62%, Te 37%"}, {"frequency_cm-1": 191, "symmetry": "B", "area_percent_of_strongest": 1, "kinetic_energy_and_motion": "Se 52%, In 44%; stretches In–Se"}, {"frequency_cm-1": 196, "symmetry": "A", "area_percent_of_strongest": "<1", "kinetic_energy_and_motion": "Se 56%, In 38%; stretches In–Se"}, {"frequency_cm-1": 199, "symmetry": "B", "area_percent_of_strongest": "<1", "kinetic_energy_and_motion": "Se 58%, In 42%; stretches In–Se"}, {"frequency_cm-1": 230, "symmetry": "B", "area_percent_of_strongest": "<1", "kinetic_energy_and_motion": "Mg 87%"}, {"frequency_cm-1": 268, "symmetry": "B", "area_percent_of_strongest": "<1", "kinetic_energy_and_motion": "Mg 84%; stretches Mg–Se"}, {"frequency_cm-1": 269, "symmetry": "A", "area_percent_of_strongest": 1, "kinetic_energy_and_motion": "Mg 83%; stretches Mg–Se"}], "optical_modes_by_where_symmetry_allows_them": {"Raman and infrared": "8A + 10B"}, "mean_electronic_permittivity": 6.8}, "ground_state": {"method": "r²SCAN+rVV10", "program": "dft", "energy_above_hull_meV_per_atom": 41, "magnetic_order": "none"}, "notes_on_the_results": {"notes": ["In the vibration at 111 cm⁻¹, with the largest move of an atom taken as 0.1 Å, the first-order changes of length include +0.04 Å for Mg–Se (2.59 Å long), +0.02 Å for In–Se (2.62 Å long), +0.02 to +0.03 Å for In–Te (2.78 to 2.79 Å long) and +0.04 Å for Mg–Te (2.80 Å long).", "For the three strongest lines, the sites with at least 15% of the kinetic energy are: Se (68%) and Te (28%) in the A line at 111 cm⁻¹; Te (43%) and In2 (39%) in the A line at 83 cm⁻¹; Te (51%) and Se (38%) in the A line at 144 cm⁻¹. An element's sites are numbered in the structure's order.", "With a least direct gap of only 1.54 eV in r²SCAN+rVV10, the Raman strengths are rough, and in our test a gap of 1.2 eV gave ZnO the wrong strongest line. They grow fast as a gap narrows, so any error in the gap shows in them, and a laser of 2.33 eV that is near the real gap, or above it, gives other strengths, by resonance.", "Polar modes are given at their transverse frequencies, with only the Raman area that is scattered within about 15 cm⁻¹ of those. Their longitudinal and oblique waves scatter at other frequencies, up to 286 cm⁻¹, and are left out of the lines, the total and the shares."]}, "run_times": {"this_property": ["r²SCAN+rVV10 finite-difference Γ-point phonons with their ground state (7 atoms, 75 k-points): 67 s on 16 vCPUs (AMD EPYC).", "r²SCAN DFPT permittivity and Born charges with their ground state (7 atoms, 75 k-points, 360-point k-mesh for the density and further k-points of its own for the field's response): 89 s on 16 vCPUs (AMD EPYC).", "r²SCAN DFPT Raman tensors and χ⁽²⁾ with their ground state (7 atoms, 4×4×4 k-mesh, 490-point k-mesh for the density and further k-points of its own for the field's response): 17 min on 16 vCPUs (Intel Xeon).", "Together these used 5.3 vCPU-hours."]}}